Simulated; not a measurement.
{"formula": "Tm4RhIn", "space_group": "F-43m", "property": "electron–phonon coupling and superconductivity", "method": {"name": "An attempt at harmonic phonons and their coupling to the electrons by linear response in r²SCAN, without spin–orbit coupling, and then at the isotropic Eliashberg equations, with an assumed μ* of 0.13, the conventional value (arXiv:cond-mat/9604124), which we take at the phonons' root mean square energy", "program": "our DFT code", "known_error": "In our tests on 39 superconductors it gave 0.3 to 5.5 times the measured transition temperature, and typically 1.3 times, on 20 its λ was typically 1.5 times the value inferred from experiment, and a few metals that hardly superconduct, or don't, got transitions of up to 12 K, but no crystal in those tests has 4f moments. Those runs had passed the checks that this one failed."}, "notes": ["Our DFT code relaxed the crystal again in r²SCAN, where its volume is the same. Linear response gave its harmonic phonons and their coupling to the electrons, on a mesh that stands for a supercell 13 Å wide. The electrons' smearing of 0.4 eV, with which the phonons were calculated, can hide a weak charge-density wave. For the sums over the Fermi surface, the phonons and their coupling were interpolated onto a much denser mesh.", "The 4f moments of Tm, which would break the pairs and could remove any transition, are left out.", "The remaining notes are on the crystal's structure and ground state.", "Tm is calculated as trivalent, with its 4f electrons held in the core, so their moment and levels are left out. Its PAW file is pslibrary's, regenerated with an added f projector that was set by agreement with VASP."], "caution": "Some of these results are doubtful; see the notes after them.", "structure": {"cell": {"a": 13.387}, "sites": [["Tm", "16e", 0.0992, 0.0992, 0.0992], ["Tm", "24f", 0.3114, 0, 0], ["Tm", "24g", 0.5606, 0.25, 0.25], ["Rh", "16e", 0.8922, 0.8922, 0.8922], ["In", "16e", 0.3332, 0.3332, 0.3332]], "relaxed_in": "r²SCAN", "starting_structure": "a calculated one from the Materials Project"}, "values": {"electron_phonon_coupling_lambda": null, "superconducting_temperature_without_4f_moments_K": null}, "ground_state": {"method": "r²SCAN", "program": "our DFT code", "energy_above_hull_meV_per_atom": 0, "magnetic_order_without_4f_moments": "none"}, "notes_on_the_results": {"notes": ["No value is given. It is a semimetal or a poor metal, with a plasma energy of 0.9 eV in r²SCAN, whose few carriers depend too much on the functional and the mesh.", "λ isn't converged: on half as many points along each axis of the mesh for the Fermi surface, it differs by 42%. The run's numbers follow all the same. They may be far off.", "Coupling: λ = 0.19, with 0.24 states per eV per atom at r²SCAN's Fermi level. The density of states is averaged over much less than 0.1 eV, and a mean over that range differs from it. The phonons that couple have a logarithmic mean of 8.4 meV and a root mean square of 10.0 meV, so λ⟨ω²⟩ = 19 meV². That product goes inversely as the mass of the atoms that move, so it weighs light atoms most, and compares the strength of scattering only between crystals of like masses. The highest phonon is 19.3 meV.", "Phonons under 8.4 meV give half of λ. By wavevector, the 36% of the zone that couples most strongly gives half. The three lowest of the 72 branches give 17%. By the atoms that move, Tm gives 0.14, Rh gives 0.02 and In gives 0.02.", "Transition: the isotropic Eliashberg equations give none down to 0.1 K with an assumed repulsion of μ* = 0.13, or even 0.10.", "The coupling makes the electrons 1 + λ = 1.19 times as heavy, and with that their heat capacity over the temperature is γ = 4.08 mJ/(mol K²) per formula unit. The bands alone give a plasma energy of E = 0.9 eV and a Fermi speed of v = 0.18 × 10⁶ m/s, in the mean over directions. With no isotropic transition, no gap, penetration depth or coherence length is given.", "With an eighth of the points on the mesh for the Fermi surface, λ comes out 42% lower. The density of states on the mesh for the Fermi surface is 8% above the converged one, so λ is probably about as much too high. The figure that is given for the states at the Fermi level is the converged one, and not the mesh's. The phonons' own mesh wasn't refined. At q = (0.5, 0.5, 0.5) in the reciprocal axes of the cell that is given, where a distortion would double the primitive cell, the phonons are merely interpolated, so an instability there could be missed."]}, "run_times": {"this_property": ["Our DFT code, r²SCAN single point (24 atoms, 16 k-points): 16 s on 4 vCPUs (AMD EPYC).", "Our DFT code, r²SCAN single point (24 atoms, 6×6×6 k-mesh): 16 s on 16 vCPUs (AMD EPYC).", "Our DFT code, r²SCAN relaxation, 2 runs (24 atoms, 3 steps): 10 s (3×3×3 k-mesh) and 20 s (4×4×4 k-mesh) on 16 vCPUs (AMD EPYC).", "Our DFT code, r²SCAN DFPT electron–phonon coupling with its ground state, Boltzmann resistivity and Eliashberg equations (24 atoms, 32 k-points, 4-point q-mesh, 864-point fine k- and q-mesh): 4.3 h on 60 vCPUs (Intel Xeon).", "Together these used 260 vCPU-hours."]}}